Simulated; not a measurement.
{"formula": "CeBr4", "space_group": "P2/c", "property": "refractive index and optical absorption", "method": {"name": "r²SCAN+rVV10 by independent particles, moved to HSE06's gap, without excitons, local fields, phonons or spin–orbit coupling", "program": "dft", "known_error": "In our tests on 54 crystals with direct gaps over 1.2 eV, it missed the refractive index measured below the gap by 3% on average, while Abbe numbers were about a quarter too high, and absorption near the edge was often only half the measured."}, "notes": ["The onsets share the error of HSE06's gap. In our three tests on gaps that end in an empty f level, HSE06 without spin–orbit coupling lay 0 to 1.1 eV above the measured optical gap.", "Coordinates of k are in the reciprocal axes of the conventional cell.", "The remaining notes are on the crystal's structure and ground state.", "r²SCAN leaves the 4f electron of trivalent Ce at the Fermi level, which can make an insulator a metal. A partly filled 4f shell has several states in r²SCAN, and a calculation can end in one that is up to 0.1 eV per atom above the lowest.", "The gap of a halide in r²SCAN+rVV10 is typically 25 to 35% too narrow, by our tests."], "caution": "Some of these results are doubtful; see the notes after them.", "structure": {"cell": {"a": 6.864, "b": 7.798, "c": 7.017, "beta": 110.84}, "sites": [["Ce", "2e", 0, 0.1654, 0.25], ["Br", "4g", 0.2423, 0.1144, -0.001], ["Br", "4g", 0.264, 0.384, 0.5011]], "relaxed_in": "r²SCAN+rVV10", "starting_structure": "a calculated one from the Alexandria database"}, "values": {"refractive_index_at_long_wavelengths": 2.12, "electronic_permittivity": 4.51, "refractive_index_at_589_nm": 2.48, "refractive_index_at_589_nm_by_polarisation": {"at 24° from a": 2.27, "along b": 2.55, "at 45° from c": 2.59}, "birefringence_at_long_wavelengths": 0.174, "birefringence_at_589_nm": 0.323, "abbe_number": null, "onset_of_direct_absorption_at_1_per_μm_eV": 2.26, "onset_above_band_gap_eV": 0.08, "onset_of_direct_absorption_at_10_per_μm_eV": 2.42, "direct_absorption_at_589_nm_per_μm": 0, "efficiency_of_an_ideal_solar_cell_0.5_μm_thick_by_direct_absorption_percent": 16.8}, "ground_state": {"method": "r²SCAN+rVV10", "program": "dft", "energy_above_hull_meV_per_atom": 52, "magnetic_order": "none"}, "notes_on_the_results": {"notes": ["Every transition is moved up by 0.99 eV, which makes the least direct gap 2.20 eV, as in HSE06. That is also its band gap, to within 0.02 eV.", "The transition across r²SCAN+rVV10's least direct gap, at a point near k = (0.36, 0, −0.47), is forbidden or nearly so: its Kane energy 2|p|²/m is under 0.01 eV. No transition at that point up to 3.0 eV higher has a mean Kane energy of 1 eV.", "The polarisations' onsets lie close together: their spread, from where one reaches 1 per μm to where all do, is 0.03 eV.", "Up to 9 eV, the mean ε₂, smoothed by 0.1 eV, has peaks of 4.4 at 2.8 eV, 2.1 at 5.0 eV and 4.1 at 6.5 eV.", "The mean index rises by 0.3996 from 656 to 486 nm, for an Abbe number of 3.7, which doesn't count, since the crystal absorbs at or near those wavelengths.", "Sunlight (AM1.5G) offers 11.0 mA/cm² above the band gap of 2.18 eV, of which a film 500 nm thick on a mirror, with no reflection at its front, absorbs 9.7. With only the radiative loss of a perfect absorber with that gap, a film's efficiency would be 16.8%.", "Local fields would lower the index and the absorption most for light polarised perpendicular to its chains. r²SCAN+rVV10 misplaces the f levels of Ce, so the transitions from or to them are unreliable.", "Spin–orbit coupling, which is left out, narrows the least direct gap by 0.19 eV, and may move the onsets by as much. The absorption at 589 nm could then be much stronger.", "The remaining notes are on the crystal's structure and ground state.", "The crystal lies 52 meV per atom above another structure of this formula, one built by analogy with a form of ThBr₄, in space group I4_1/a.", "Its Ce comes out tetravalent, with no moment, which is doubtful in a compound without N, O, F or Cl: in our tests Ce was trivalent in all 30 such compounds that had a gap and a measured structure, though most of their formulas ask for that. So the real crystal, if it exists, may have moments on Ce, and then a narrower gap or none, whatever the method's usual error."]}, "run_times": {"this_property": ["HSE06 single point with band energies (10 atoms, 48 k-points, bands at 8 k-points): 3.8 min on 16 vCPUs (Intel Xeon).", "r²SCAN+rVV10 single point with independent-particle optics (10 atoms, 48 k-points, 125 bands, k·p interpolation between the k-points): 87 s on 4 vCPUs (Intel Xeon).", "r²SCAN+rVV10 single point with independent-particle optics (10 atoms, 48 k-points, 1 k-point for the optics, 42 empty bands): 61 s on 4 vCPUs (Intel Xeon).", "Together these used 70 vCPU-minutes."]}}